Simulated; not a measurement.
{"formula": "SrSb2", "space_group": "Pnma", "property": "band gap", "method": {"name": "HSE06, without phonons or spin–orbit coupling, but for the values that name the coupling", "program": "dft", "known_error": "In our tests HSE06 closed several narrow gaps, of up to 0.3 eV, and an optical one of 0.75 eV. A zero can also be false where the real crystal has a lower symmetry."}, "structure": {"cell": {"a": 7.688, "b": 4.262, "c": 11.706}, "sites": [["Sr", "4c", 0.1815, 0.25, 0.1196], ["Sb", "4c", 0.1291, 0.25, 0.4167], ["Sb", "4c", 0.1584, 0.25, 0.8224]], "relaxed_in": "r²SCAN+rVV10", "starting_structure": "a calculated one from the Alexandria database"}, "values": {"band_gap_eV": 0.0, "band_gap_with_spin_orbit_eV": 0.0}, "ground_state": {"method": "r²SCAN+rVV10", "program": "dft", "energy_above_hull_meV_per_atom": 0, "band_gap_eV": 0.0, "band_gap_with_spin_orbit_eV": 0.0, "magnetic_order": "none"}, "notes_on_the_results": {"notes": ["The valence and conduction bands overlap, by at least 0.13 eV.", "When HSE06 is made self-consistent with spin–orbit coupling, any gap is still under 0.05 eV."]}, "run_times": {"this_property": ["HSE06 single point with band energies (12 atoms, 48 k-points, bands at 5 k-points): 52 s on 32 vCPUs (Intel Xeon).", "HSE06+SOC single point with band energies (12 atoms, 48 k-points, bands at 2 k-points): 8.8 min on 16 vCPUs (Intel Xeon).", "Together these used 2.8 vCPU-hours."]}}